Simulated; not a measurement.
{"material": "amorphous SiO₂/largely crystalline HfO₂ with an oxide layer of 75% Ge and 25% Th", "family": "dipole layers between amorphous silica and largely crystalline hafnia", "design": {"dopant": "Ge", "codopant": "Th", "share": 25}, "added_cations_1e14_per_cm2": {"Ge": 5.44, "Th": 1.81}, "method": "Learned potentials made this structure. NEP89 quenched the two films, and PET-MAD relaxed them, and then, with every mass set to 25 u, melted the middle of the stack at 5000 K, held it at 3200 K for 4.5 ps, cooled it to 1400 K in 9 ps and then to 100 K, and relaxed it. r²SCAN at 500 eV (PAW, Γ point, dipole correction) then relaxed it for up to 12 steps, towards 0.12 eV/Å. Atoms tagged 0 stayed where the potentials put them, and those tagged 2 moved as one body. The undoped stacks' and crystalline oxides' values were calculated beforehand in the DFT code, with the same PAW files. A threshold shift is the vacuum step of a blank, which is the same stack with a layer of HfO₂, less this stack's.", "check_against_measurements": "This method missed its check: for six elements, differences between mean shifts were 0.32 V off, where 0.25 was allowed and predicting no change gives 0.44. That supports a large change's direction, and not its size. The other quantities are unchecked. No measured shift was compared for Ge. No measured shift was compared for Th.", "limits": "There is no silicon channel, gate metal or fixed charge, and the layer was put at the interface by hand. The potentials have no explicit long-range electrostatics. PET-MAD's energies favour large dipoles more than r²SCAN's do, so it probably exaggerates differences between layers. The slab's free faces can set its gap. The melt's height is fixed by an assumed volume for each oxide, which the added thickness mostly repeats.", "note": "This is one small glass. Its step scatters from glass to glass by 0.6 to 1.2 V, depending on the layer, so only the mean of many is a prediction. A state's shares are as the DFT code divides it among the atoms, and another division would give other shares.", "zero_of_the_shifts": "The blank only adds HfO₂ to HfO₂, which should shift nothing, yet its vacuum step lies 0.26 ± 0.05 V from that of the stack with no layer, for an unknown cause. So the zero of these shifts is unsure by about that much, and those from the blank were mostly more negative than the measured ones. This layer's mean shift is negative from the blank and positive from the stack with no layer, so the calculation doesn't show which way it moves a threshold.", "threshold_shift_of_all_cells_V": {"mean": -0.106, "standard_error": 0.07, "cells": 124, "mean_from_the_stack_with_no_layer": 0.166}, "r2SCAN": {"vacuum_step_hafnia_less_silica_eV": 0.466, "slab_gap_eV": 3.474, "highest_filled_state_shares": {"O": 0.95, "Si": 0.0, "Hf": 0.05, "Ge": 0.0, "Th": 0.0}, "lowest_empty_state_shares": {"O": 0.65, "Si": 0.08, "Hf": 0.07, "Ge": 0.16, "Th": 0.05}, "threshold_shift_V": -2.256, "largest_force_left_eV_per_angstrom": 0.064, "dopants": {"Ge": {"effective_coordination_number": 4.09, "oxygen_bond_angstrom": 1.767, "share_of_its_oxygens_on_Si": 0.14, "share_of_its_oxygens_on_Hf": 0.67}, "Th": {"effective_coordination_number": 5.55, "oxygen_bond_angstrom": 2.308, "share_of_its_oxygens_on_Si": 0.1, "share_of_its_oxygens_on_Hf": 0.8}}, "Si_O_Si_bridges": 46, "oxygens_on_one_Si": 4, "O_O_bonds": 0}, "structure_from_the_learned_potentials": {"cell_angstrom": [10.5, 10.5, 29.0], "elements": "O O Si O Si O Si O O O O Si O Si O O Si O O O O O O Si O O O O Si O O O Si Si Si O O Si O O Si O Si O O Si Si O O Si O Si Si O Si Si O O O O O O O O O O O Si O O Si Si Hf O O Hf O Hf Hf O O O O O O Hf O Hf O O O O O Hf Hf O Hf Hf O O Hf Hf O O Hf Hf Hf O O Hf O Hf O O O O O O Hf Hf O O O Hf O Hf O O O O O O O O O O O O Hf O O O Hf Hf O Ge O O O Ge O O O O O Ge Th Th O O O O Ge O Ge O O Ge", "tags": "111000110001001010101111110011110111101001001100010100001011100110110101222222112212222211212222122111211211212111222212121211211121111121121121111111111111111111111111", "positions_angstrom": [[6.94, 2.669, 10.241], [3.229, 5.675, 9.782], [10.322, 6.016, 12.122], [10.055, 2.446, 8.842], [4.059, 4.326, 5.892], [10.076, 6.903, 7.684], [2.312, 6.685, 10.624], [7.829, 1.359, 12.312], [9.13, 8.247, 5.806], [6.52, 6.773, 7.647], [8.006, 0.011, 5.738], [4.333, 8.778, 10.429], [5.602, 4.932, 5.826], [1.937, 6.441, 5.584], [1.299, 7.453, 9.619], [5.473, 0.71, 6.475], [7.598, 5.271, 11.579], [7.048, 4.171, 7.879], [7.413, 6.819, 12.12], [9.766, 10.467, 7.59], [9.003, 0.401, 10.08], [5.476, 7.976, 9.657], [1.424, 0.942, 9.724], [2.939, 0.647, 9.238], [4.784, 3.682, 9.359], [9.89, 7.547, 11.728], [3.003, 5.303, 5.046], [2.064, 6.485, 7.21], [8.941, 0.334, 11.671], [5.122, 0.268, 17.546], [2.001, 3.466, 9.341], [5.57, 4.336, 16.757], [3.913, 1.186, 6.319], [8.366, 7.92, 11.35], [6.373, 3.917, 9.336], [5.068, 9.859, 11.435], [1.378, 5.89, 11.689], [9.46, 9.825, 6.1], [6.77, 5.24, 10.195], [7.665, 1.368, 7.932], [1.809, 9.397, 5.842], [8.051, 7.932, 9.757], [6.841, 5.403, 6.824], [6.835, 9.361, 7.851], [8.18, 9.402, 12.055], [0.835, 2.467, 9.879], [6.793, 7.977, 8.706], [0.389, 10.054, 5.316], [3.007, 0.001, 5.609], [4.321, 0.799, 11.753], [3.948, 2.685, 5.6], [3.342, 4.304, 8.948], [1.074, 7.456, 8.045], [0.328, 6.162, 5.279], [9.141, 1.09, 8.606], [9.542, 6.713, 6.157], [3.12, 0.438, 12.751], [3.537, 4.511, 7.373], [3.416, 9.602, 9.361], [5.392, 1.855, 12.376], [9.204, 5.107, 11.322], [3.166, 1.264, 7.764], [1.465, 8.93, 7.405], [0.382, 2.814, 11.409], [3.347, 7.777, 11.252], [2.218, 7.992, 5.08], [10.296, 0.608, 12.485], [6.785, 2.526, 11.854], [8.254, 5.712, 6.044], [3.839, 1.419, 10.358], [6.946, 0.243, 6.981], [0.193, 2.177, 12.946], [9.842, 8.865, 23.516], [2.838, 2.367, 21.948], [8.087, 4.771, 23.943], [8.09, 0.957, 22.428], [9.836, 2.37, 21.945], [4.589, 0.957, 22.431], [5.201, 2.24, 16.618], [3.669, 5.618, 17.983], [2.838, 7.615, 21.931], [1.09, 10.009, 23.948], [7.204, 8.498, 15.934], [8.093, 10.014, 23.949], [9.84, 5.088, 22.128], [6.34, 8.866, 23.52], [6.338, 10.342, 22.139], [1.091, 6.203, 22.411], [6.81, 9.583, 19.353], [9.767, 2.814, 18.353], [4.586, 10.013, 23.954], [1.029, 8.634, 19.592], [9.845, 7.616, 21.928], [2.84, 3.621, 23.529], [6.339, 3.624, 23.524], [8.088, 2.328, 23.9], [2.88, 2.064, 19.817], [9.838, 3.622, 23.527], [9.841, 10.342, 22.132], [4.604, 0.971, 20.324], [1.622, 7.704, 16.108], [8.928, 3.276, 20.047], [4.591, 2.326, 23.904], [4.282, 8.63, 19.518], [5.491, 4.707, 18.803], [1.09, 0.956, 22.427], [9.171, 9.103, 16.695], [1.319, 6.224, 20.381], [1.09, 7.567, 23.887], [9.999, 7.071, 19.72], [1.09, 4.765, 23.944], [0.619, 4.448, 17.93], [9.796, 5.061, 19.307], [10.067, 7.458, 15.612], [6.34, 5.089, 22.123], [8.092, 7.573, 23.882], [6.335, 2.368, 21.944], [2.842, 5.086, 22.13], [2.773, 7.066, 19.296], [8.09, 6.206, 22.409], [1.976, 3.621, 19.075], [4.591, 4.77, 23.945], [8.12, 1.387, 20.292], [2.839, 8.864, 23.519], [3.105, 8.345, 17.386], [6.374, 7.754, 19.8], [1.085, 2.322, 23.901], [4.75, 6.184, 20.174], [8.031, 6.71, 20.356], [2.394, 5.908, 15.577], [6.342, 7.619, 21.93], [9.357, 0.306, 17.814], [0.684, 9.366, 16.928], [1.087, 1.147, 20.29], [9.609, 2.625, 14.037], [8.755, 0.063, 15.232], [4.593, 7.572, 23.882], [6.981, 2.027, 17.626], [6.398, 1.006, 19.342], [2.84, 10.34, 22.135], [9.009, 8.03, 18.308], [4.58, 2.857, 18.644], [4.59, 6.205, 22.41], [0.618, 10.349, 18.77], [4.829, 9.59, 14.504], [9.383, 5.884, 15.214], [7.64, 5.91, 15.23], [3.221, 1.048, 15.504], [9.751, 4.606, 16.306], [3.211, 10.166, 14.336], [7.148, 3.968, 19.604], [0.957, 2.651, 16.484], [4.968, 6.617, 15.532], [3.603, 3.523, 15.67], [7.048, 4.011, 12.476], [2.184, 2.504, 15.293], [6.837, 10.19, 14.248], [8.958, 2.174, 16.259], [6.426, 1.668, 15.124], [2.083, 8.916, 14.562], [6.39, 6.61, 18.002], [2.591, 0.457, 18.407], [3.936, 5.316, 16.219], [1.656, 2.437, 13.635], [3.871, 9.734, 18.196], [10.145, 5.621, 13.663], [1.088, 6.521, 17.906], [6.544, 6.865, 16.237]]}, "structure_after_r2SCAN": {"cell_angstrom": [10.5, 10.5, 29.0], "elements": "O O Si O Si O Si O O O O Si O Si O O Si O O O O O O Si O O O O Si O O O Si Si Si O O Si O O Si O Si O O Si Si O O Si O Si Si O Si Si O O O O O O O O O O O Si O O Si Si Hf O O Hf O Hf Hf O O O O O O Hf O Hf O O O O O Hf Hf O Hf Hf O O Hf Hf O O Hf Hf Hf O O Hf O Hf O O O O O O Hf Hf O O O Hf O Hf O O O O O O O O O O O O Hf O O O Hf Hf O Ge O O O Ge O O O O O Ge Th Th O O O O Ge O Ge O O Ge", "tags": "111000110001001010101111110011110111101001001100010100001011100110110101222222112212222211212222122111211211212111222212121211211121111121121121111111111111111111111111", "positions_angstrom": [[6.99, 2.683, 10.232], [3.281, 5.699, 9.754], [10.382, 6.004, 12.057], [10.055, 2.446, 8.842], [4.059, 4.326, 5.892], [10.076, 6.903, 7.684], [2.366, 6.702, 10.608], [7.904, 1.368, 12.279], [9.13, 8.247, 5.806], [6.52, 6.773, 7.647], [8.006, 0.011, 5.738], [4.365, 8.793, 10.413], [5.602, 4.932, 5.826], [1.937, 6.441, 5.584], [1.339, 7.46, 9.605], [5.473, 0.71, 6.475], [7.652, 5.278, 11.568], [7.048, 4.171, 7.879], [7.477, 6.826, 12.102], [9.766, 10.467, 7.59], [9.028, 0.389, 10.065], [5.472, 7.953, 9.633], [1.445, 0.953, 9.707], [2.962, 0.652, 9.242], [4.808, 3.686, 9.355], [9.95, 7.535, 11.664], [3.003, 5.303, 5.046], [2.064, 6.485, 7.21], [9.018, 0.342, 11.659], [5.364, 0.31, 17.406], [2.018, 3.485, 9.302], [5.78, 4.368, 16.663], [3.913, 1.186, 6.319], [8.424, 7.925, 11.329], [6.396, 3.926, 9.349], [5.159, 9.89, 11.34], [1.438, 5.87, 11.634], [9.46, 9.825, 6.1], [6.787, 5.251, 10.201], [7.665, 1.368, 7.932], [1.809, 9.397, 5.842], [8.061, 7.947, 9.741], [6.841, 5.403, 6.824], [6.835, 9.361, 7.851], [8.278, 9.403, 12.043], [0.861, 2.479, 9.846], [6.793, 7.977, 8.706], [0.389, 10.054, 5.316], [3.007, 0.001, 5.609], [4.401, 0.812, 11.704], [3.948, 2.685, 5.6], [3.371, 4.312, 8.952], [1.074, 7.456, 8.045], [0.328, 6.162, 5.279], [9.141, 1.09, 8.606], [9.542, 6.713, 6.157], [3.195, 0.405, 12.667], [3.537, 4.511, 7.373], [3.437, 9.609, 9.344], [5.45, 1.878, 12.33], [9.248, 5.113, 11.257], [3.166, 1.264, 7.764], [1.465, 8.93, 7.405], [0.434, 2.848, 11.364], [3.382, 7.799, 11.242], [2.218, 7.992, 5.08], [10.395, 0.626, 12.426], [6.858, 2.535, 11.853], [8.254, 5.712, 6.044], [3.881, 1.44, 10.322], [6.946, 0.243, 6.981], [0.312, 2.197, 12.894], [10.121, 8.943, 23.406], [3.117, 2.445, 21.838], [8.366, 4.849, 23.833], [8.37, 1.035, 22.318], [10.115, 2.448, 21.835], [4.868, 1.035, 22.321], [5.416, 2.284, 16.528], [3.903, 5.664, 17.887], [3.118, 7.693, 21.821], [1.369, 10.087, 23.838], [7.411, 8.499, 15.859], [8.372, 10.092, 23.839], [10.119, 5.166, 22.019], [6.62, 8.944, 23.41], [6.618, 10.42, 22.029], [1.371, 6.281, 22.301], [7.068, 9.65, 19.238], [10.042, 2.872, 18.288], [4.866, 10.091, 23.844], [1.298, 8.696, 19.493], [10.124, 7.694, 21.819], [3.12, 3.699, 23.419], [6.618, 3.702, 23.414], [8.367, 2.406, 23.79], [3.149, 2.095, 19.72], [10.117, 3.7, 23.417], [10.12, 10.42, 22.023], [4.868, 1.003, 20.215], [1.83, 7.7, 16.049], [9.196, 3.364, 19.971], [4.87, 2.404, 23.795], [4.553, 8.682, 19.383], [5.744, 4.76, 18.714], [1.369, 1.034, 22.317], [9.407, 9.158, 16.611], [1.6, 6.274, 20.27], [1.369, 7.645, 23.777], [10.266, 7.124, 19.612], [1.369, 4.843, 23.835], [0.89, 4.493, 17.838], [10.081, 5.118, 19.222], [10.264, 7.48, 15.532], [6.619, 5.167, 22.013], [8.372, 7.651, 23.772], [6.614, 2.446, 21.834], [3.121, 5.164, 22.021], [3.048, 7.122, 19.212], [8.37, 6.284, 22.299], [2.264, 3.637, 18.929], [4.87, 4.848, 23.835], [8.387, 1.465, 20.181], [3.119, 8.942, 23.409], [3.355, 8.39, 17.243], [6.656, 7.82, 19.698], [1.365, 2.4, 23.792], [5.011, 6.245, 20.069], [8.301, 6.768, 20.244], [2.57, 5.873, 15.518], [6.621, 7.696, 21.82], [9.624, 0.368, 17.709], [0.915, 9.394, 16.824], [1.357, 1.198, 20.18], [9.741, 2.67, 13.965], [8.903, 0.12, 15.186], [4.872, 7.65, 23.772], [7.22, 2.07, 17.512], [6.664, 1.076, 19.252], [3.119, 10.418, 22.025], [9.257, 8.12, 18.238], [4.864, 2.89, 18.572], [4.869, 6.282, 22.3], [0.881, 10.399, 18.672], [4.955, 9.557, 14.355], [9.564, 5.911, 15.164], [7.825, 5.916, 15.14], [3.358, 1.023, 15.391], [9.969, 4.655, 16.258], [3.334, 10.129, 14.253], [7.423, 4.039, 19.467], [1.175, 2.685, 16.375], [5.161, 6.621, 15.414], [3.813, 3.516, 15.558], [7.122, 4.018, 12.47], [2.385, 2.515, 15.179], [6.972, 10.2, 14.267], [9.182, 2.22, 16.234], [6.561, 1.713, 15.006], [2.21, 8.874, 14.437], [6.634, 6.643, 17.9], [2.847, 0.492, 18.294], [4.14, 5.322, 16.129], [1.8, 2.443, 13.531], [4.124, 9.771, 18.061], [10.245, 5.609, 13.591], [1.316, 6.584, 17.825], [6.728, 6.876, 16.139]]}, "run_times": ["melt and quench of 2 cells with the learned potential PET-MAD, 64 runs (168 atoms): 2,076 to 5,942 s each on 4 vCPUs (AMD EPYC, Intel Xeon).", "r²SCAN relaxation, 127 runs (168 atoms): 163 to 1,431 s each on 16 vCPUs (AMD EPYC, Intel Xeon).", "HSE06 single point, 4 runs (168 atoms): 518 to 877 s each on 16 vCPUs (AMD EPYC, Intel Xeon)."]}